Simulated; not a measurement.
{"formula": "Yb2MgSe4", "space_group": "Fd-3m", "property": "magnetic moments under pressure", "method": {"name": "r²SCAN+rVV10, from cells of slightly less and more volume with the shape and atoms relaxed, at 0 K", "program": "dft", "known_error": "In our tests of r²SCAN on three strongly magnetic metals, the net moment's fall with pressure was within 12% of the measured one in two of them, but three times too small in YFe₂, and in 29 crystals whose d ln m/d ln V was 1 or more, another meta-GGA found no magnetic order in half, and typically differed by a factor of two in the rest."}, "notes": ["The values leave out spin–orbit coupling.", "The remaining notes are on the crystal's structure and ground state.", "r²SCAN binds trivalent Yb too weakly, by about 0.6 eV for each Yb atom beyond its usual error, and divalent YbCl₂ by 0.4, in our tests against measurement. It also puts Yb's filled 4f levels too high, which narrows the gap of a compound of divalent Yb or closes it.", "r²SCAN+rVV10 can give a metal moments that are too large, or that the real one lacks, and can choose the wrong order."], "caution": "Some of these results are doubtful; see the notes after them.", "structure": {"origin_choice": 2, "cell": {"a": 11.477}, "sites": [["Yb", "16c", 0, 0, 0], ["Mg", "8b", 0.375, 0.375, 0.375], ["Se", "32e", 0.2458, 0.2458, 0.2458]], "relaxed_in": "r²SCAN+rVV10", "starting_structure": "a calculated one from the Materials Project"}, "values": {"log_moment_slope_with_log_volume": -0.26, "hydrostatic_bulk_modulus_GPa": 55.9}, "ground_state": {"method": "r²SCAN+rVV10", "program": "dft", "energy_above_hull_meV_per_atom": 77, "magnetic_order": "antiferromagnetic"}, "notes_on_the_results": {"notes": ["With 2% less and more volume (steps of 0.02 in ln V), and the shape and atoms relaxed, in the same magnetic order, the pressure changes by +1.17 and −1.07 GPa, which is a bulk modulus of 55.9 GPa.", "The integral of the spin density's size, which is 0.22 μB per atom, changes by +0.49% when squeezed and by −0.54% when stretched, so d ln m/d ln V is −0.26.", "Its elastic constants didn't settle whether the structure is mechanically stable, and these results are for it with its symmetry kept.", "The remaining notes are on the crystal's structure and ground state.", "With an open 4f shell on Yb, the crystal may really have a gap: in our tests r²SCAN left none in NaYbS₂, to which HSE06 gave 2.2 eV.", "Spin–orbit coupling takes the ground state's density of states at the Fermi level from 0.32 to 0.51 per eV per atom. So large a change may come from a sharp peak, and is then unreliable."]}, "run_times": {"this_property": ["r²SCAN+rVV10 relaxation in a fixed cell, 5 runs (28 atoms, 108 k-points, spin-polarised): from 5.2 min (1 step) to 10 min (3 steps) on 16 vCPUs (AMD EPYC), summing to 41 min."]}}